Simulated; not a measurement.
{"formula": "AgMgF3", "space_group": "R-3", "property": "electric field gradients and quadrupole couplings", "method": {"name": "r²SCAN", "program": "dft", "known_error": "In our tests on 74 crystals, 83 quadrupole couplings of various elements lay typically 10% from the measured ones, and within 25% four times in five, though small ones can be far off."}, "notes": ["The gradients are for atoms at rest. Vzz is the tensor's principal value of largest size. A coupling is the size of eQVzz/h, for the isotope's tabulated quadrupole moment Q (Stone, IAEA, INDC(NDS)-0833, 2021).", "The remaining notes are on the crystal's structure and ground state.", "r²SCAN puts Cu's and Ag's filled d levels too high, so such a compound's gap is typically 1 to 2 eV too narrow, and can close."], "structure": {"cell": {"a": 5.293, "c": 16.491}, "sites": [["Ag", "6c", 0, 0, 0.1443], ["Mg", "6c", 0, 0, 0.339], ["F", "18f", 0.0095, 0.3874, 0.9329]], "relaxed_in": "r²SCAN", "starting_structure": "a calculated one from the Alexandria database"}, "values": {"sites": {"Ag": {"Vzz_1e21_V_per_m2": -2.03, "asymmetry": 0.0}, "Mg": {"Vzz_1e21_V_per_m2": 0.24, "asymmetry": 0.0, "Vzz_axis": "along c", "isotope": "25Mg", "quadrupole_coupling_size_MHz": 1.14, "highest_NQR_line_MHz": 0.341}, "F": {"Vzz_1e21_V_per_m2": -2.93, "asymmetry": 0.57}}}, "ground_state": {"method": "r²SCAN", "program": "dft", "energy_above_hull_meV_per_atom": 46, "magnetic_order": "none"}, "notes_on_the_results": {"notes": ["The remaining notes are on the crystal's structure and ground state.", "The crystal lies 46 meV per atom above another structure of this formula, one from the Materials Project in space group R-3c."]}, "run_times": {"this_property": ["r²SCAN single point with electric field gradients (10 atoms, 320 k-points): 18 s on 4 vCPUs (Intel Xeon)."]}}